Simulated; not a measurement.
{"formula": "YMgIr2Ga2", "space_group": "P-3m1", "property": "orbital make-up of the electronic states", "method": {"name": "r²SCAN, with Löwdin's projections of the states", "program": "our DFT code", "known_error": "In our tests on 61 crystals, our DFT code and VASP agreed within 0.05 eV on a centre and 1 point on a share nine times in ten, but another choice of orbitals often changes a share by 10 to 60% of itself, and typically moves a centre by 0.1 eV, or by 0.3 for an early metal's d and 0.7 for a metal's p."}, "notes": ["Our DFT code projects the states on free atoms' orbitals, made orthogonal by Löwdin's method, and our own script averages over energy, so counts and shares are approximate.", "A shell's centre is the mean energy of the middle 80% of its filled states, over all its element's atoms, and its marks are the means around their 10% and 90% points. Its count includes its share of the bonds, so a formally empty shell has one too.", "Energies are from the Fermi level, and states are counted down to −12 eV, or −17 for Y 4d, Ga 4s and Ga 4p. A shell may have gaps between its marks, so its centre is a mean and needn't be a level. Weight in a distant band can pull a mark far out, and the centre too.", "Densities of states are of both spins, and are converged to about 5%, except beside narrow peaks and in dips. Those at the Fermi level are averaged over about 0.1 eV, so beside a steep edge they take in its tail.", "The rest of the states lies in shells that aren't named, such as most elements' outer s, or in no orbital, as between the atoms. Most metals' empty p shells aren't projected on, so their neighbours' counts and shares take in part of that weight.", "The d shell of Y is wide enough to take in part of the neighbours' states, so its weight in the filled states and at the Fermi level can be too high.", "These states are calculated without spin–orbit coupling, which would split Ir 5d."], "values": {"filled_shells": {"Y 4d": {"electrons_per_atom": 2.0, "centre_eV": -2.58, "lower_mark_eV": -6.5, "upper_mark_eV": -0.7}, "Ir 5d": {"electrons_per_atom": 8.2, "centre_eV": -2.77, "lower_mark_eV": -4.8, "upper_mark_eV": -1.4}, "Ga 4s": {"electrons_per_atom": 1.2, "centre_eV": -7.31, "lower_mark_eV": -9.2, "upper_mark_eV": -2.8}, "Ga 4p": {"electrons_per_atom": 2.4, "centre_eV": -3.53, "lower_mark_eV": -6.3, "upper_mark_eV": -0.9}}, "states_at_the_fermi_level_per_eV_per_atom": 0.21, "mean_states_per_eV_per_atom_in_ranges_from_the_fermi_level": {"−1.5 to 0 eV": 0.43, "−0.3 to 0 eV": 0.21, "0 to 0.3 eV": 0.29, "0 to 1.5 eV": 0.5}, "shares_at_the_fermi_level_percent": {"Ir 5d": 36, "Ga 4p": 29, "Y 4d": 19, "Ga 4s": 5, "the rest": 11}, "states_at_the_fermi_level_per_eV_per_atom_of_its_element": {"Y 4d": 0.24, "Ir 5d": 0.23, "Ga 4s": 0.032, "Ga 4p": 0.18}}, "structure": {"cell": {"a": 4.316, "c": 6.544}, "sites": [["Y", "1a", 0, 0, 0], ["Mg", "1b", 0, 0, 0.5], ["Ir", "2d", "1/3", "2/3", 0.3224], ["Ga", "2d", "1/3", "2/3", 0.7197]], "relaxed_in": "r²SCAN", "starting_structure": "a calculated one from the Alexandria database"}, "ground_state": {"method": "r²SCAN", "program": "our DFT code", "energy_above_hull_meV_per_atom": 18, "magnetic_order": "none"}, "notes_on_the_results": {"notes": ["Within 1.5 eV of the Fermi level the density of states, per eV and atom and averaged over about 0.1 eV, is highest (0.80) at −1.35 eV. Within 1.5 eV of the Fermi level it is lowest (0.20) at −0.10 eV."]}, "run_times": {"this_property": ["Our DFT code, r²SCAN single point with density of states (6 atoms, 600 k-points, 3,240-point k-mesh for the density of states): 13 s on 16 vCPUs (AMD EPYC)."]}}